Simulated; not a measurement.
{"formula": "CaRh3GeSi", "space_group": "P-6m2", "property": "optical response and colour of a metal", "method": {"name": "r²SCAN", "program": "dft", "known_error": "In our tests on 21 metals, its reflectance near 633 nm missed the measured one by 4 percentage points in the median, but by 19 to 28 in copper, TiN and AuAl₂, and in an earlier test by 38 in VN."}, "notes": ["The spectrum is that of independent particles, without local fields or spin–orbit coupling. The free electrons' damping isn't calculated, but taken as 0.1 eV. The transitions between bands are smeared by 0.1 eV, and their lifetimes, which would smooth peaks and dips, are left out.", "A reflectance is a flat surface's at normal incidence, and the colour is that of its mirror reflection in daylight. They and ε are means over polarisations. The film is free-standing and has that mean ε, and the sunlight is AM1.5G. The sphere is far smaller than the wavelength, and a value for a range is a mean over photon energy.", "The lowest plasmon is taken as the first energy at which ε₁ rises through zero with an ε₂ under 2, or under 5 if that zero is sharp. The strongest peak of energy loss can lie far higher. Over 8 eV ε₁ often grazes zero, so the plasmon can be many eV wide, and another zero could have counted. Its energy hasn't been tested against measurement."], "values": {"unscreened_plasma_energy_of_free_electrons_eV": 5.11, "least_unscreened_plasma_energy_over_polarisations_eV": 3.01, "polarisation_of_plasmon_and_onset": "along c", "lowest_plasmon_eV": 17.79, "interband_onset_eV": null, "reflectance_percent": {"450 nm": 50, "550 nm": 67, "633 nm": 63, "650 nm": 63}, "permittivity_at_633_nm": {"ε1": -3.9, "ε2": 17}, "interband_ε2": {"0.5 eV": 46, "0.75 eV": 16, "1 eV": 20, "1.25 eV": 23, "1.5 eV": 22, "2 eV": 17, "3 eV": 7.6, "5 eV": 6.5}, "plasmonic_quality_−ε1/ε2_at_633_nm": 0.23, "colour_CIELAB": {"L*": 84, "a*": -5, "b*": 13, "C*": 14}, "sunlight_absorbed_by_an_opaque_piece_percent": 38, "daylight_through_a_10_nm_film_percent": 29, "width_of_hyperbolic_range_eV": 0.0, "absorption_of_a_small_sphere_in_water_um2_per_um3": {"400 to 700 nm": 23, "700 to 1350 nm": 3.6}, "mean_interband_ε2_from_800_to_2500_nm": 22}, "structure": {"cell": {"a": 5.633, "c": 3.621}, "sites": [["Ca", "1a", 0, 0, 0], ["Rh", "3k", 0.5034, 0.4966, 0.5], ["Ge", "1c", "1/3", "2/3", 0], ["Si", "1e", "2/3", "1/3", 0]], "relaxed_in": "r²SCAN", "starting_structure": "a calculated one from the Open Quantum Materials Database"}, "ground_state": {"method": "r²SCAN", "program": "dft", "energy_above_hull_meV_per_atom": 27, "magnetic_order": "none"}, "notes_on_the_results": {"notes": ["The free electrons' plasma energy is 5.11 eV (3.0 across c and 7.8 along c). The plasmon is given for light polarised along c, where the crystal conducts best. That polarisation's ε₁ first rises through zero at 4.46 eV, but with an ε₂ of 4.5 that is too damped to count as a plasmon. With such a loss a zero counts only if its width is under a fifth of its energy, and this one's width is 1.78 eV. The lowest zero that is sharp, or has little loss, is the plasmon at 17.79 eV.", "Up to 8 eV, the mean ε₂ of the transitions between bands has a local peak of 27 at 1.2 eV. For light polarised along c, the ε₂ of the transitions between bands is already over 1 at 0.3 eV, the lowest energy that is looked at, so no onset is given. A clear window, in which it stays under 1 just above the plasmon, is looked for only where the plasmon lies under 5 eV.", "At 633 nm, by axis, ε is 3.8 + 21i across c and −19 + 7.9i along c. Depending on the polarisation, it reflects 52% across c and 85% along c, a contrast of 33 points.", "The absorption of a small sphere of it in water has no strong, clear peak between 0.5 and 5 eV, but rises to 51 μm² per μm³ by 5 eV. The sphere's plasmon needs ε₁ near −3.5 and a small ε₂.", "From 0.73 eV to 2.08 eV, ε₁ is negative for one polarisation and positive for another, and that is the widest of several such stretches. But to count as hyperbolic it has to be larger in size than ε₂ in both, and no such range is 0.05 eV wide. Within that stretch it comes nearest at 1.00 eV, where ε is 13 + 16i across c and −52 + 35i along c."]}, "run_times": {"this_property": ["r²SCAN single point with independent-particle optics (6 atoms, 768 k-points, 92 bands, k·p interpolation between the k-points): 68 s on 4 vCPUs (AMD EPYC)."]}}